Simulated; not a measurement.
{"kind": "a ferroelectric domain wall in a random alloy", "material": "Ga₀.₅₆₅Sc₀.₄₃₅N", "phase": "wurtzite (P6₃mc), whose non-polar parent has flat hexagonal layers. That phase is assumed, and needn't be the stable one, nor switch in practice", "condition": "on its own relaxed lattice", "wall": "180° wall on (10-10), the zigzag inversion boundary IDB*", "method": "Plane-wave PAW DFT at 0 K, with no applied field and no zero-point energy, in the DFT code, whose builds are named with the runs below. The main method is r²SCAN+rVV10, on whose forces the structures were relaxed. The periodic cell has 216 sites and two walls, and is 26 Å long. It holds one random arrangement (number 2), with the guests spread evenly over the planes, and its lattice is the single domain's, relaxed in the host's shape. The wall's energy is the mean of four walls, from two cells in which the domains have changed places, so that the alloy's local preference for either domain cancels. One wall was then put at four places, 2.9 Å apart, which climbing elastic bands join, with the wall held flat, so that all the rows of atoms in one plane reverse together. A wall that moves row by row meets lower barriers. The learned potential PET-MAD proposed starts and steps. It relaxed 6 shaken copies of each single domain, 11 of each place of the wall and several starting paths for each band, and DFT tried the lowest. A copy of a single domain in which a row had reversed wasn't counted, though in a rich alloy one can be lower. The values in r²SCAN, PBEsol, LDA and HSE06 are single points on the main method's structures, stretched as each one's lattice of the pure host is, which tend to agree better than separate relaxations would. In a rich alloy the pure host's stretch leaves the other methods under stress. The DFT code's energies are on a shifted 2×2×1 k-mesh, at a cutoff of 540 eV (510 in HSE06). Its search for lower electronic states was on for each of those points, which were closed shells, without spin.", "numerical_checks": "One arrangement in a small cell is only a sample. Along one series of AlScN the wall's energy strayed from a smooth trend by up to about 20%. Barriers hold only for the cell that is named, since in AlN eight lone defects' effects on one changed by 100% of their mean size, on average, in a cell of twice the area.", "series": ["The 180° wall on (10-10), the zigzag inversion boundary IDB*, in GaN alloyed with Sc, in arrangement 2, changing the share of its Ga that is replaced", "The 180° wall on (10-10), the zigzag inversion boundary IDB*, in GaN with about 44% of its Ga replaced, in arrangement 2, changing the guests"], "lab_check": "No measured barrier or binding energy was found, nor any directly measured wall energy, so those are unchecked. The main method met five of six marks on walls' structure and gap, which were set beforehand. At GaN's (10-10) wall one domain's Ga layers lie 7.5 pm along c from the other's N layers, against a measured 8 ± 1 (7% less), and the wall expands by 4.7 pm, against 0 ± 4, which is the miss (1.7% of the planes' spacing; Labat et al., doi:10.1021/acsnano.5b03857). That plane is lower than (11-20), as is seen. The gap there is unchanged within 0.4%, where luminescence suggests a fall of 0.55% (arXiv:1607.04036). That met its mark only barely, so small changes of a gap shouldn't be trusted. In GaN with 31% Sc, the steps between facing columns are 2% larger for the metals, and 15% smaller for N, than those imaged in a film that its authors modelled at that share (arXiv:2312.08645).", "wall_energy_mJ_per_m2": {"r²SCAN+rVV10": 159, "r²SCAN": 150, "PBEsol": 145, "LDA": 156, "HSE06": 145}, "mean_barrier_of_the_three_steps_in_both_directions_mJ_per_m2": {"r²SCAN+rVV10": 291, "r²SCAN": 290, "PBEsol": 266, "LDA": 284, "HSE06": 289}, "agreement": "The methods agree on the sign of the wall's energy, and span 9% of the largest value. The methods agree on the sign of the mean barrier to one step of the wall, and span 9% of the largest value.", "frame": "The wall lies in the xy plane, with the domain A above it and B below, and a step moves it upwards, so that B grows. From the non-polar parent, A's cations are shifted against its anions towards +x, and B's towards −x, and at a 90° wall both towards +z as well. A row is a line of atoms along x.", "steps": [{"band": 1, "cations_in_the_rows_that_reverse": {"Sc": 5, "Ga": 7}, "barrier_upwards_and_downwards_eV": {"r²SCAN+rVV10": [1.872, 2.025], "r²SCAN": [1.873, 2.028], "PBEsol": [1.739, 1.868], "LDA": [1.823, 1.956], "HSE06": [1.872, 2.019]}}, {"band": 2, "cations_in_the_rows_that_reverse": {"Ga": 7, "Sc": 5}, "barrier_upwards_and_downwards_eV": {"r²SCAN+rVV10": [1.915, 2.017], "r²SCAN": [1.916, 2.005], "PBEsol": [1.757, 1.832], "LDA": [1.847, 1.928], "HSE06": [1.899, 1.985]}}, {"band": 3, "cations_in_the_rows_that_reverse": {"Sc": 5, "Ga": 7}, "barrier_upwards_and_downwards_eV": {"r²SCAN+rVV10": [1.865, 1.565], "r²SCAN": [1.858, 1.575], "PBEsol": [1.71, 1.432], "LDA": [1.806, 1.489], "HSE06": [1.864, 1.583]}}], "in_r²SCAN+rVV10": {"lattice_Å": {"a": 3.35, "c": 5.14}, "shift_between_the_domains_as_a_share_of_the_pure_host's": 0.854, "wall's_area_in_the_cell_Å2": 103.3, "pure_host's_wall_energy_mJ_per_m2": 343, "bonds_and_charges": {"about": "An ion's neighbours are the counter-ions within 1.27 times the mean of its three shortest bonds.", "in_a_single_domain": {"Sc": {"ions_by_number_of_neighbours": {"4": 47}, "shortest_mean_longest_bond_Å": [2.021, 2.084, 2.16], "least_and_most_Bader_charge": [1.87, 1.92]}, "N": {"least_and_most_Bader_charge": [-1.83, -1.65]}, "Ga": {"ions_by_number_of_neighbours": {"4": 61}, "shortest_mean_longest_bond_Å": [1.913, 1.966, 2.055], "least_and_most_Bader_charge": [1.61, 1.66]}}, "within_2.9_Å_of_the_walls": {"Sc": {"ions_by_number_of_neighbours": {"4": 19, "5": 1}, "shortest_mean_longest_bond_Å": [2.01, 2.095, 2.589], "least_and_most_Bader_charge": [1.87, 1.92]}, "N": {"least_and_most_Bader_charge": [-1.83, -1.69]}, "Ga": {"ions_by_number_of_neighbours": {"4": 28}, "shortest_mean_longest_bond_Å": [1.901, 1.962, 2.116], "least_and_most_Bader_charge": [1.6, 1.67]}}}}, "gap_on_the_k-mesh,_which_misses_Γ,_in_a_single_domain_and_with_the_walls_eV": {"r²SCAN+rVV10": [3.55, 3.4], "HSE06": [4.34, 4.18]}, "structure_in_r²SCAN+rVV10": {"about": "The atoms within 2.9 Å of the plane where the domains were joined, in Å.", "cell": [[10.28, 0.0, 0.0], [0.0, 10.051, 0.0], [-0.011, 1.788, 26.199]], "atoms": ["Sc -0.270 6.649 -2.015", "N 2.708 6.625 -1.996", "Ga -0.353 0.024 -1.984", "N 2.844 0.181 -1.894", "Ga -0.355 3.325 -1.955", "N 2.869 3.339 -1.862", "Sc 4.831 6.644 -1.956", "N 7.896 6.611 -2.022", "Ga 4.805 0.087 -1.827", "N 7.991 0.044 -2.069", "Ga 4.825 3.302 -1.901", "N 8.004 3.430 -1.875", "Sc 2.293 8.435 -1.007", "N 0.116 8.441 -0.995", "Ga 2.217 1.761 -0.981", "N 0.174 1.670 -1.049", "Ga 2.271 4.963 -1.023", "N 0.302 4.900 -1.104", "Sc 7.455 8.404 -1.041", "N 5.274 8.443 -0.966", "Sc 7.524 1.697 -0.904", "N 5.414 1.708 -0.939", "Ga 7.377 5.011 -1.024", "N 5.402 4.913 -1.028", "Ga 0.269 8.446 0.976", "N 2.236 8.450 1.012", "Ga 0.258 1.705 0.948", "N 2.223 1.843 0.962", "Sc 0.233 5.000 0.941", "N 2.414 4.993 0.948", "Ga 5.465 8.472 0.977", "N 7.467 8.534 1.020", "Ga 5.468 1.699 1.045", "N 7.437 1.718 1.212", "Sc 5.394 5.016 1.002", "N 7.578 5.034 0.948", "Sc 2.817 10.164 1.917", "N -0.260 10.103 1.826", "Ga 2.896 3.374 1.936", "N -0.325 3.271 1.896", "Sc 2.795 6.751 1.970", "N -0.135 6.798 2.000", "Ga 8.051 10.101 1.978", "N 4.865 10.092 1.819", "Ga 8.020 3.397 1.963", "N 4.848 3.277 2.007", "Sc 8.016 6.796 1.996", "N 4.919 6.845 1.915"]}, "run_times": ["r²SCAN+rVV10 relaxation of the unit cell, with starts or steps proposed by the learned potential PET-MAD, and its Berry phases (4 atoms): 25 s on 8 vCPUs (AMD EPYC).", "r²SCAN+rVV10 relaxations and elastic bands of a clean wall in the DFT code, with starts or steps proposed by the learned potential PET-MAD (36 atoms): 317 s on 8 vCPUs (AMD EPYC).", "r²SCAN+rVV10 single points, with a search for lower electronic states (36 atoms): 57 s on 8 vCPUs (AMD EPYC).", "r²SCAN+rVV10 relaxations of the alloy's two single domains, in the DFT code, with starts or steps proposed by the learned potential PET-MAD (216 atoms): 760 s on 16 vCPUs (AMD EPYC).", "r²SCAN+rVV10 relaxations of the alloy with the wall at one place, in the DFT code, with starts or steps proposed by the learned potential PET-MAD, 5 runs (216 atoms): 292 to 443 s each on 16 vCPUs (AMD EPYC, Intel Xeon).", "r²SCAN+rVV10 elastic bands of one step of the wall, in the DFT code, with starts or steps proposed by the learned potential PET-MAD, 3 runs (216 atoms): 2,109 to 2,950 s each on 16 vCPUs (AMD EPYC).", "r²SCAN+rVV10 single points, with a search for lower electronic states (216 atoms): 2,534 s on 16 vCPUs (AMD EPYC).", "r²SCAN relaxation of the unit cell, with starts or steps proposed by the learned potential PET-MAD, and its Berry phases (4 atoms): 25 s on 8 vCPUs (AMD EPYC).", "r²SCAN single points, with a search for lower electronic states (216 atoms): 2,475 s on 16 vCPUs (AMD EPYC).", "PBEsol relaxation of the unit cell, with starts or steps proposed by the learned potential PET-MAD, and its Berry phases (4 atoms): 22 s on 8 vCPUs (AMD EPYC).", "PBEsol single points, with a search for lower electronic states (216 atoms): 694 s on 16 vCPUs (AMD EPYC).", "LDA relaxation of the unit cell, with starts or steps proposed by the learned potential PET-MAD, and its Berry phases (4 atoms): 28 s on 8 vCPUs (AMD EPYC).", "LDA single points, with a search for lower electronic states (216 atoms): 849 s on 16 vCPUs (AMD EPYC).", "HSE06 relaxation of the unit cell, with starts or steps proposed by the learned potential PET-MAD (4 atoms): 28 s on 8 vCPUs (AMD EPYC).", "HSE06 single points, with a search for lower electronic states (216 atoms): 232 s on one H200."]}